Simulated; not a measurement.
{"formula": "Au2GeTe3", "space_group": "Cmc2_1", "property": "Mössbauer parameters", "of": {"nucleus": "197Au"}, "method": {"name": "r²SCAN+rVV10", "program": "dft", "known_error": "Those of linear gold(I) were 11 to 38% too small, and those of square-planar gold(III) up to 1.9 mm/s off, most of all where the measured one is near zero."}, "notes": ["Spin–orbit coupling is left out, which can move the gradients at and beside Au and Te. In our tests it moved some heavy elements' by next to nothing, and Bi's in Bi₂Se₃ by over half."], "caution": "The crystal's structure or ground state is in some doubt; see the notes after the results.", "values": {"sites": {"Au": {"isomer_shift_mm_per_s": null, "quadrupole_splitting_mm_per_s": 0.88, "Vzz_1e21_V_per_m2": 7.91, "asymmetry": 0.54, "Vzz_axis": "at 76° to its shortest bond (to Te)"}}}, "structure": {"cell": {"a": 13.098, "b": 7.562, "c": 7.243}, "sites": [["Au", "8b", 0.164, 0.1666, 0], ["Ge", "4a", 0, 0.3368, 0.4723], ["Te", "4a", 0, 0.3308, 0.8472], ["Te", "8b", 0.1647, 0.1718, 0.3714]], "relaxed_in": "r²SCAN+rVV10", "starting_structure": "a calculated one from the Alexandria database"}, "ground_state": {"method": "r²SCAN+rVV10", "program": "dft", "energy_above_hull_meV_per_atom": 114, "magnetic_order": "none"}, "notes_on_the_results": {"notes": ["The parameters are for atoms at rest. Velocities are for the γ ray of 77.3 keV. The splitting has the sign of eQVzz, for the ground level's tabulated quadrupole moment Q of +547 mb (Stone, IAEA, INDC(NDS)-0833, 2021).", "At Au the isomer shift comes out as −0.16 mm/s.", "By Löwdin's projections in the DFT code, Au's d orbitals hold 9.78 electrons, and dxy + dx²−y² − (dxz + dyz)/2 − dz² is +0.02, with z along the axis of Vzz. These counts move charge from anions to cations, so they compare only between sites with like neighbours, and to about 0.03 electron. A positive imbalance makes Vzz more positive, but uneven p orbitals, which aren't counted, often outweigh it.", "The isomer shift is against a source in Pt, from the density at the nucleus by a straight line that is fitted to the measured shifts of 12 sites. It misses those by nearly a fifth of their range, so the shift isn't given as a value.", "The remaining notes are on the crystal's structure and ground state.", "Another structure of this formula, one built by analogy with a form of Cu₂GeTe₃, in space group Imm2, lies 16 meV per atom below the crystal.", "The ground state's bands, in r²SCAN+rVV10, touch or overlap only slightly, and that functional can close a real gap.", "Spin–orbit coupling takes the ground state's density of states at the Fermi level from 0.04 to 0.09 per eV per atom."]}, "run_times": {"this_property": ["r²SCAN+rVV10 single point with electric field gradients (12 atoms, 560 k-points): 3.0 min on 4 vCPUs (Intel Xeon).", "r²SCAN+rVV10 single point with electric field gradients on a coarser k-mesh as a check (12 atoms, 256 k-points): 74 s on 4 vCPUs (Intel Xeon).", "r²SCAN+rVV10 single point (12 atoms, 256 k-points): 54 s on 16 vCPUs (Intel Xeon).", "Together these used 31 vCPU-minutes."]}}